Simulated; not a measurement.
{"formula": "Ca2IrSb2", "space_group": "C2/m", "property": "Bader charges", "method": {"name": "r²SCAN+rVV10, with Bader's analysis of the density", "program": "our DFT code", "known_error": "In our tests on over 100 crystals, our DFT code's and VASP's mean charges of an element differed by 0.01 e in the median, and by about 0.3 e at most, in perchlorates, where our DFT code's match a calculation with all the electrons."}, "notes": ["Sites are numbered by element in the order of the structure's list, and are given only where an element's atoms differ by 0.05 e or more.", "A Bader charge is not an oxidation state: in a salt it's usually smaller, and in an alloy it also counts how the atoms share the space.", "Our own script averages the atoms' charges, and gives any maximum of the density on a bond between two like atoms of a non-metal or metalloid to those atoms.", "Electrons between the atoms, as in an electride, count as an atom's unless the density has a maximum there.", "The values leave out spin–orbit coupling."], "values": {"mean_charges_e": {"Ca": 1.38, "Ir": -1.51, "Sb": -0.63}, "charges_of_unlike_sites_e": {"Sb1": -0.16, "Sb2": -1.09}, "mean_basin_volumes_Å3": {"Ca": 14.5, "Ir": 29.1, "Sb": 32.9}}, "structure": {"cell": {"a": 10.98, "b": 4.566, "c": 11.092, "beta": 116.92}, "sites": [["Ca", "4i", 0.0032, 0, 0.3353], ["Ca", "4i", 0.1867, 0, 0.1212], ["Ir", "4i", 0.2774, 0, 0.6601], ["Sb", "4i", 0.3381, 0, 0.4465], ["Sb", "4i", 0.4821, 0, 0.1245]], "relaxed_in": "r²SCAN+rVV10", "starting_structure": "a calculated one from the Alexandria database"}, "ground_state": {"method": "r²SCAN+rVV10", "program": "our DFT code", "energy_above_hull_meV_per_atom": 67, "magnetic_order": "none"}, "run_times": {"this_property": ["Our DFT code, r²SCAN+rVV10 single point with Bader charges (10 atoms, 450 k-points): 24 s on 16 vCPUs (AMD EPYC)."]}}